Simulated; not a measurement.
{"formula": "In2O3", "space_group": "Ia-3", "property": "point defect", "of": {"defect": "F on O's site"}, "method": {"name": "DD-RSH-CAM supercell at one k-point, with the atoms relaxed from where r²SCAN left them after a search in PBEsol, and corrected for its size, with r²SCAN's changes of energy in a larger supercell of 160 atoms", "program": "VASP 6.6.1, with our DFT code for the band gap and the permittivities, and pydefect 0.10.1 for the correction", "known_error": "Seventeen donors' levels were 0.19 eV from measured ones on average, but the six deeper than 0.1 eV were 0.4 off and the worst 1.7; those tests had no larger supercell and no relaxation in the hybrid."}, "notes": ["Charges from +1 to −1 were calculated, in a supercell of 80 atoms whose images lie 10.2 Å apart. There, at one mean-value k-point, away from Γ, VASP relaxed twelve defect structures with PBEsol, and then, with r²SCAN, the best at each charge that the defect held. A relaxation stops, often at its first step in the second functional, once it is predicted to gain under 4 meV more in the first or 8 meV in the second, and that gain is counted. One that runs out of steps may have up to 50 meV left. The size correction (after Kumagai and Oba) uses a static permittivity of 10.5.", "A DX centre isn't ruled out, since the search has missed that deep state of charge −1 in other such donors. Only the nearest neighbours are listed, so longer bonds may be left out.", "The remaining notes are on the crystal's structure and ground state.", "The gap of an oxide of Zn, Cd, In or tetravalent Sn in r²SCAN is often half the real one."], "caution": "Some of these results are doubtful; see the notes after them.", "values": {"host_band_gap_eV": 3.7, "stable_charges": [1, 0], "transition_levels": [{"charges": "+1/0", "above_valence_band_eV": 3.67, "below_conduction_band_eV": 0.03, "kind": "shallow donor"}]}, "structure": {"cell": {"a": 10.158}, "sites": [["In", "8a", 0, 0, 0], ["In", "24d", 0.2839, 0, 0.25], ["O", "48e", 0.0954, 0.1402, 0.6321]], "relaxed_in": "r²SCAN", "starting_structure": "a measured one from the Crystallography Open Database"}, "ground_state": {"method": "r²SCAN", "program": "our DFT code", "energy_above_hull_meV_per_atom": 0, "magnetic_order": "none"}, "notes_on_the_results": {"notes": ["VASP then relaxed the perfect cell and two of the defect's structures in DD-RSH-CAM, on the same lattice. The perfect cell's atoms moved by up to 0.02 Å, which gained 0.05 eV, and the defect's structures were given the same moves beforehand. The valence-band top is the perfect cell's highest level, moved by r²SCAN's step from its k-point to the true top. The gap of 3.70 eV is DD-RSH-CAM's by our DFT code on r²SCAN's structure, plus the 0.01 eV by which relaxing widened it at the cell's k-point. DD-RSH-CAM's share of exact exchange falls from 100% at short range to 23% at long range, which is the inverse of the crystal's electronic permittivity, and is half way between at 0.3 Å.", "With r²SCAN, VASP also relaxed the states that are stable or nearly so in a larger supercell, of 160 atoms whose images lie 14.4 Å apart, and corrected them likewise. That changed their energies by 0.00 eV at +1. DD-RSH-CAM wasn't run in that cell, and its energies at those charges are given the same changes.", "As the Fermi level rises through the gap, the defect's charge goes from +1 to 0. (+1/0) is shallow: no deeper state of its electron was found, and a hydrogen-like model with a calculated band mass of 0.21 free-electron masses binds it by roughly 0.026 eV. No negative state was found to be stable in the gap.", "Counting from the valence-band top, the study from r²SCAN's energies, in HSE06's gap of 2.6 eV, has (+1/0) shallow, about 0.026 eV from the conduction-band bottom by a hydrogen-like model.", "At a charge of +1, it has 4 In at 2.23 to 2.39 Å, where O had 4 In at 2.14 to 2.21 Å.", "In DD-RSH-CAM some of the charge is in a band at a charge of 0, so that state is left out.", "The defect's own relaxation in DD-RSH-CAM gained 0.01 eV at +1.", "These further numbers aren't settled. A state at a charge of 0 isn't counted, since some of the charge is in a band. If it is counted, then by DD-RSH-CAM's own states, at +1 and 0, (+1/0) lies 0.33 eV inside the conduction band. The energy of so spread an electron depends on the cell. At its one k-point, the perfect crystal's lowest empty level lies 0.98 eV above the conduction-band bottom, and the electron gains up to 0.41 eV by exchange with itself.", "A shallow level's depth isn't the hybrid's own, since the model takes its mass and permittivity from the study in r²SCAN. In our tests on nine oxides of Zn, Cd or main-group metals, DD-RSH-CAM's gap was always wider than the measured one, by 0.7 eV on average. So this gap may be too wide, and levels may lie nearer one edge or both than is given."]}, "run_times": {"this_property": ["Our DFT code, r²SCAN DFPT permittivity and Born charges with their ground state (40 atoms, 3×3×3 k-mesh, 3×3×3 k-mesh for the density and further k-points of its own for the field's response): 66 s on 16 vCPUs (AMD EPYC).", "Our DFT code, RPA@r²SCAN dielectric matrix at one q-point with its ground state (40 atoms, 1 k-point, 2,186 empty bands, 100 eV screening cutoff): 75 s on 16 vCPUs (AMD EPYC).", "Our DFT code, DD-RSH-CAM single point (40 atoms, 3×3×3 k-mesh): 2.2 min on 16 vCPUs (AMD EPYC).", "Our DFT code, DD-RSH-CAM's screened stand-in single point with band energies (40 atoms, 3×3×3 k-mesh, bands at 4 k-points): 3.5 min on 32 vCPUs (AMD EPYC).", "Our DFT code, r²SCAN single point (40 atoms, 3×3×3 k-mesh): 7 s on 4 vCPUs (AMD EPYC).", "Our DFT code, HSE06 single point with band energies (40 atoms, 3×3×3 k-mesh, bands at 4 k-points): 1.7 min on 32 vCPUs (AMD EPYC).", "Our DFT code, r²SCAN single point with band energies (40 atoms, 32 k-points, bands at 4 k-points): 18 s on 4 vCPUs (AMD EPYC).", "Our DFT code, r²SCAN DFPT Γ-point phonons, permittivity and Born charges with their ground state (40 atoms, 3×3×3 k-mesh, 3×3×3 k-mesh for the density and further k-points of its own for the field's response): 2.6 min on 16 vCPUs (AMD EPYC).", "pydefect, finite-size charge corrections, 13 runs: 1 to 2 s each on 4 vCPUs, summing to 25 s.", "Its runs, timed or not, include those on the perfect crystal, and the semilocal search for the defect's structures."]}}